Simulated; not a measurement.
{"formula": "MgP4", "space_group": "P2_1/c", "property": "point defect", "of": {"defect": "As on P's site", "site": ["P", "4e", 0.2536, 0.206, 0.7536]}, "method": {"name": "r²SCAN supercell at one k-point, searched from several starting structures in PBEsol, corrected for its size, and set against HSE06's band edges", "program": "VASP 6.6.1, with our DFT code for the band edges and the permittivity, and pydefect 0.10.1 for the correction"}, "notes": ["An electron that might trap itself beside it wasn't sought. Only the nearest neighbours are listed, so longer bonds may be left out."], "values": {"host_band_gap_eV": 1.2, "stable_charges": [0], "transition_levels": [], "formation_energy_with_fermi_level_at_valence_band_top_eV": {"0": 0.11}, "formation_energy_with_fermi_level_in_mid_gap_eV": 0.11, "growth_for_these_energies": {"favours_the_defect": "most", "chemical_potentials_from_elements_at_0_K_eV": {"As": -0.06, "P": -0.18}, "in_equilibrium_with": ["solid MgAs₄ from the Materials Project"]}}, "structure": {"cell": {"a": 5.176, "b": 5.104, "c": 7.56, "beta": 98.76}, "sites": [["Mg", "2a", 0, 0, 0], ["P", "4e", 0.2536, 0.206, 0.7536], ["P", "4e", 0.3975, 0.6086, 0.0994]], "relaxed_in": "r²SCAN", "starting_structure": "a measured one from the Crystallography Open Database"}, "ground_state": {"method": "r²SCAN", "program": "our DFT code", "energy_above_hull_meV_per_atom": 0, "magnetic_order": "none"}, "notes_on_the_results": {"notes": ["Charges from +2 to −2 were calculated, in a supercell of 50 atoms whose images lie 9.8 Å apart. There, at one mean-value k-point, away from Γ, VASP relaxed 16 defect structures with PBEsol, and then, with r²SCAN, the best at each charge that the defect held. A relaxation stops, often at its first step in the second functional, once it is predicted to gain under 4 meV more in the first or 8 meV in the second, and that gain is counted. One that runs out of steps may have up to 50 meV left. The size correction (after Kumagai and Oba) uses a static permittivity of 10.6 to 13.1 by axis. Of two sites it is on the one that is lowest at a charge of 0, by 0.02 eV in PBEsol. Its other charges were started only there, and on another site its levels may differ.", "Aligned by the mean electrostatic potential, HSE06's valence-band top lies 0.30 eV below r²SCAN's, and its conduction-band bottom 0.13 eV above r²SCAN's, whose gap is 0.78 eV with the supercell's settings. Unless it is said below, a deep level stays put while those edges move, so its depth changes by that edge's shift.", "The defect is neutral at every Fermi level, with no level in the gap.", "At a charge of 0, it has 2 P at 2.30 Å and 2 Mg at 2.67 Å, where P had 2 P at 2.18 Å and 2 Mg at 2.62 to 2.65 Å.", "The remaining notes are on the crystal's structure and ground state.", "At its size, the gap in r²SCAN is typically 20 to 40% too narrow, by our tests, and can be under half the real one."], "on_the_method": {"known_error": "This sort of defect wasn't checked systematically, but donors' levels deeper than 0.1 eV were 0.4 eV from measured ones on average, and anion vacancies' 0.6 eV; formation energies were 0.5 eV off for Schottky and Frenkel pairs, nearly all in halides, and a like calculation of neutral oxygen vacancies was 0.8 eV off."}}, "run_times": {"this_property": ["Our DFT code, r²SCAN single point (10 atoms, 48 k-points): 5 s on 4 vCPUs (Intel Xeon 6975P-C).", "Our DFT code, HSE06 single point with band energies (10 atoms, 90 k-points, bands at 1 k-point): 37 s on 16 vCPUs (Intel Xeon).", "Our DFT code, r²SCAN single point with band energies (10 atoms, 96 k-points, bands at 4 k-points): 9 s on 4 vCPUs (Intel Xeon).", "Our DFT code, r²SCAN DFPT Γ-point phonons, permittivity and Born charges with their ground state (10 atoms, 120 k-points, further k-points of its own for the field's response): 48 s on 16 vCPUs (AMD EPYC).", "pydefect, finite-size charge corrections, 12 runs: 2 to 3 s each on 4 vCPUs (AMD EPYC), summing to 29 s.", "Its runs, timed or not, include those on the perfect crystal, and any on an element, but not those behind its hull of competing phases."]}}